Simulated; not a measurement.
{"formula": "CuN3", "space_group": "I4_1/amd", "property": "the electronic and static permittivities, Born charges and optical vibrations at Γ", "method": {"name": "the dielectric response, starting from the crystal as relaxed in PBE+D3", "program": "our DFT code", "run_in": "PBE+D3", "as_run": ["Our DFT code calculated the response to a field and the vibrations at Γ by perturbation theory in PBE+D3, for the relaxed crystal."], "by_quantity": ["birefringence: PBE+D3, of the electrons alone, at long wavelengths; in size", "refractive index: PBE+D3, of the electrons alone, at long wavelengths"], "in_general": "Perturbation theory gives the electronic permittivity and, except in most magnets, the Born charges. Where it can't take the ground state's functional, another stands in. Harmonic vibrations give the ions' part. Against measurements, r²SCAN's electronic permittivity was typically 5% off (HSE06's 2%), at worst 31% high or 66% low, and the top frequency 3%. Across 120 crystals, r²SCAN's static permittivity was typically 4% off below 20, and 21% above. Our DFT code gives the electrons' response and force constants. A repeat uses VASP. Our own scripts take slopes where runs give only forces or Berry phases, impose symmetry and sum rules, find the modes, and apply Gonze and Lee's formulas.", "caveats": ["In our tests r²SCAN's ε∞ was 7% above measurement in GaAs, but 29% in Cu₂O, whose band edge has d states."]}, "notes": ["Our DFT code calculated the response to a field and the vibrations at Γ by perturbation theory in PBE+D3, for the relaxed crystal."], "caution": "Some of these results are doubtful; see the notes after them.", "values": {"electronic_permittivity": 5.76, "static_permittivity": null, "refractive_index": 2.4, "birefringence": 1.032, "lowest_optical_vibration_at_Γ_in_cm⁻¹": -116, "highest_vibration_at_Γ_without_the_longitudinal_shift_in_cm⁻¹": 2147, "highest_vibration_at_Γ_with_the_longitudinal_shift_in_cm⁻¹": 2213}, "structure": {"origin_choice": 2, "cell": {"a": 8.44, "c": 5.789}, "sites": [["Cu", "8c", 0, 0, 0], ["N", "8d", 0, 0, 0.5], ["N", "16h", 0, 0.0554, 0.6874]], "relaxed_in": "PBE+D3", "starting_structure": "a measured one from the Crystallography Open Database"}, "notes_on_the_results": {"notes": ["Electronic permittivity ε∞, with the ions held: 4.03 in the plane of a and b and 9.23 along c, with a mean of 5.76. Well below the gap and above the vibrations, the mean gives a refractive index of 2.400, and the birefringence is 1.032, with the higher index for a field along c. In PBE+D3, whose gaps are usually too narrow, the least direct gap is only 1.23 eV, so the index and the figures that follow from it may be too large. In our tests r²SCAN's ε∞ was 7% above measurement in GaAs, but 29% in Cu₂O, whose band edge has d states.", "Born charges in e, as means over directions: Cu +0.95 (principal values −0.03, +1.21 and +1.68), N1 +1.62 (principal values −0.40, −0.24 and +5.51), N2 −1.29 (principal values −3.29, −0.47 and −0.10).", "The static permittivity is too unsure to count as a result. A vibration at Γ is imaginary, at 116i cm⁻¹, so in PBE+D3 the crystal would distort, unless zero-point motion or heat holds it. The ions' response holds only at a minimum. Moving the atoms along the vibration at 116i cm⁻¹ would lower the space group to I-42d. From the electrons and the real vibrations alone, the static permittivity would be 4.61 in the plane of a and b and 13.0 along c, with a mean of 7.39.", "Optical vibrations at Γ, without the longitudinal shift, run from 116i to 2147 cm⁻¹, and number 45. Other imaginary ones lie at 89i and 69i cm⁻¹. The lowest one's kinetic energy is 78% N and 22% Cu, and the highest one's 100% N. With the field that a long polar wave brings, the highest frequency in any direction is 2213 cm⁻¹.", "By site, the lowest vibration's kinetic energy is 61% N2, 22% Cu and 17% N1."], "on_the_method": {"caveats": ["In PBE+D3, whose gaps are usually too narrow, the least direct gap is only 1.23 eV, so the index and the figures that follow from it may be too large.", "The static permittivity is too unsure to count as a result. A vibration at Γ is imaginary, at 116i cm⁻¹, so in PBE+D3 the crystal would distort, unless zero-point motion or heat holds it.", "Other imaginary ones lie at 89i and 69i cm⁻¹."]}}, "run_times": {"this_calculation": ["Our DFT code, PBE+D3 DFPT Γ-point phonons, permittivity and Born charges with their ground state (16 atoms, 108 k-points, 576-point k-mesh for the field's response in a reduced basis): 2.2 min on 16 vCPUs (AMD EPYC)."]}}